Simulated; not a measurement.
{"formula": "GeIrSe", "space_group": "P2_1", "property": "electric field gradients and quadrupole couplings", "method": {"name": "r²SCAN", "program": "dft", "known_error": "These runs use's own PAW data, which differ from the ground state's."}, "notes": ["The gradients are for atoms at rest. Vzz is the tensor's principal value of largest size. A coupling is the size of eQVzz/h, for the isotope's tabulated quadrupole moment Q (Stone, IAEA, INDC(NDS)-0833, 2021). A site's number counts its element's sites in the structure's order.", "Spin–orbit coupling is left out, which can move the gradients at and beside Ir. In our tests it moved some heavy elements' by next to nothing, and Bi's in Bi₂Se₃ by over half.", "The remaining notes are on the crystal's structure and ground state.", "With spin–orbit coupling a gap in r²SCAN is usually too narrow, so it needn't be nearer the real one than the gap without."], "structure": {"cell": {"a": 6.167, "b": 6.13, "c": 6.267, "beta": 113.92}, "sites": [["Ge", "2a", 0.1481, 0, 0.1285], ["Ge", "2a", 0.345, 0.494, 0.4279], ["Ir", "2a", 0.2708, 0.139, 0.5432], ["Ir", "2a", 0.2771, 0.64, 0.0442], ["Se", "2a", 0.1539, 0.7529, 0.6243], ["Se", "2a", 0.3368, 0.2591, 0.9382]], "relaxed_in": "r²SCAN", "starting_structure": "a calculated one from the Alexandria database"}, "values": {"sites": {"Ge1": {"Vzz_1e21_V_per_m2": 18.0, "asymmetry": 0.47, "isotope": "73Ge", "quadrupole_coupling_size_MHz": 85.4, "highest_NQR_line_MHz": 14.0}, "Ge2": {"Vzz_1e21_V_per_m2": -20.8, "asymmetry": 0.38, "isotope": "73Ge", "quadrupole_coupling_size_MHz": 98.6, "highest_NQR_line_MHz": 16.2}, "Ir1": {"Vzz_1e21_V_per_m2": 15.4, "asymmetry": 0.11, "Vzz_axis": "at 88° to its shortest bond (to Ge)", "isotope": "191Ir", "quadrupole_coupling_size_MHz": 305, "highest_NQR_line_MHz": 153}, "Ir2": {"Vzz_1e21_V_per_m2": 20.8, "asymmetry": 0.68, "Vzz_axis": "at 29° to its shortest bond (to Ge)", "isotope": "191Ir", "quadrupole_coupling_size_MHz": 410, "highest_NQR_line_MHz": 220}, "Se1": {"Vzz_1e21_V_per_m2": -8.24, "asymmetry": 0.41}, "Se2": {"Vzz_1e21_V_per_m2": 9.53, "asymmetry": 0.62}}}, "ground_state": {"method": "r²SCAN", "program": "dft", "energy_above_hull_meV_per_atom": 43, "magnetic_order": "none"}, "notes_on_the_results": {"notes": ["By Löwdin's projections in the DFT code, Ir1's d orbitals hold 8.00 electrons, and dxy + dx²−y² − (dxz + dyz)/2 − dz² is +0.12, with z along the axis of Vzz; Ir2's d orbitals hold 7.98 electrons, and dxy + dx²−y² − (dxz + dyz)/2 − dz² is +0.15, with z along the axis of Vzz. These counts move charge from anions to cations, so they compare only between sites with like neighbours, and to about 0.03 electron. A positive imbalance makes Vzz more positive, but uneven p orbitals, which aren't counted, often outweigh it.", "The gradient at Ir1 and Ir2 is less sure than the known error says.", "The remaining notes are on the crystal's structure and ground state.", "The crystal lies 43 meV per atom above another structure of this formula, one built by analogy with a form of IrGeAs, in space group P2_1/c.", "At its size, the gap in r²SCAN is typically 20 to 40% too narrow, by our tests, and can be under half the real one."]}, "run_times": {"this_property": ["r²SCAN single point with electric field gradients (12 atoms, 180 k-points): 61 s on 4 vCPUs (Intel Xeon).", "r²SCAN single point (12 atoms, 180 k-points): 51 s on 4 vCPUs (AMD EPYC).", "Together these used 7.5 vCPU-minutes."]}}